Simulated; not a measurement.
{"formula": "Ba3CaP2Br2", "space_group": "Cm", "property": "refractive index and optical absorption", "method": {"name": "r²SCAN+rVV10 by independent particles, moved to HSE06's gap, without excitons, local fields, phonons or spin–orbit coupling", "program": "dft", "known_error": "In our tests on 54 crystals with direct gaps over 1.2 eV, it missed the refractive index measured below the gap by 3% on average, while Abbe numbers were about a quarter too high, and absorption near the edge was often only half the measured."}, "notes": ["The onsets share the error of HSE06's gap. In our tests on 150 semiconductors to which it gave 1 to 4 eV, HSE06 missed the measured gap by 0.3 eV on average, and was up to about 1 eV too narrow in ionic ones.", "Coordinates of k are in the reciprocal axes of the conventional cell.", "The remaining notes are on the crystal's structure and ground state.", "The gap in r²SCAN+rVV10 is typically 20 to 30% too narrow, by our tests."], "caution": "Some of these results are doubtful; see the notes after them.", "structure": {"cell": {"a": 15.461, "b": 4.555, "c": 7.904, "beta": 99.78}, "sites": [["Ba", "2a", 0, 0, 0], ["Ba", "2a", 0.2255, 0, 0.7408], ["Ba", "2a", 0.508, 0, 0.4967], ["Ca", "2a", 0.7054, 0, 0.228], ["P", "2a", 0.1201, 0, 0.36], ["P", "2a", 0.6137, 0, 0.8771], ["Br", "2a", 0.3516, 0, 0.1348], ["Br", "2a", 0.8595, 0, 0.5953]], "relaxed_in": "r²SCAN+rVV10", "starting_structure": "a calculated one, made by putting other elements into a structure from the Materials Project or the Crystallography Open Database and relaxing it with the learned potential PET-OMat"}, "values": {"refractive_index_at_long_wavelengths": 2.31, "electronic_permittivity": 5.33, "refractive_index_at_589_nm": 2.72, "refractive_index_at_589_nm_by_polarisation": {"perpendicular to the bc plane": 2.62, "along b": 2.77, "along c": 2.77}, "birefringence_at_long_wavelengths": 0.028, "birefringence_at_589_nm": 0.156, "abbe_number": null, "onset_of_direct_absorption_at_1_per_μm_eV": 2.03, "onset_above_band_gap_eV": 0.06, "onset_of_direct_absorption_at_10_per_μm_eV": 2.57, "direct_absorption_at_589_nm_per_μm": 2.5, "efficiency_of_an_ideal_solar_cell_0.5_μm_thick_by_direct_absorption_percent": 21.4}, "ground_state": {"method": "r²SCAN+rVV10", "program": "dft", "energy_above_hull_meV_per_atom": 26, "magnetic_order": "none"}, "notes_on_the_results": {"notes": ["Every transition is moved up by 0.49 eV, which makes the least direct gap 2.00 eV, as in HSE06. The band gap in HSE06 is 1.97 eV, and without phonons nothing is absorbed between the two.", "The transition across r²SCAN+rVV10's least direct gap, at the zone-boundary point k = (0.5, 0.5, −0.5), is weak: its Kane energy 2|p|²/m is 0.34 eV, as a mean over polarisations. No transition at that point up to 3.0 eV higher has a mean Kane energy of 1 eV.", "Some polarisation reaches 1 per μm at 2.01 eV, and at 2.19 eV all of them do, a spread of 0.18 eV. The first polarisation lies along c and the last perpendicular to the bc plane, 89° apart.", "Up to 9 eV, the mean ε₂, smoothed by 0.1 eV, has peaks of 5.0 at 4.2 eV and 5.8 at 6.8 eV.", "Light of 589 nm lies above the direct gap, so the index there is the real part of a complex one, which we haven't tested and which can change fast with the wavelength. The mean index rises by 0.1096 from 656 to 486 nm, for an Abbe number of 15.7, which doesn't count, since the crystal absorbs at or near those wavelengths.", "Sunlight (AM1.5G) offers 15.3 mA/cm² above the band gap of 1.97 eV, of which a film 500 nm thick on a mirror, with no reflection at its front, absorbs 13.9. With only the radiative loss of a perfect absorber with that gap, a film's efficiency would be 21.4%."]}, "run_times": {"this_property": ["HSE06 single point with band energies (8 atoms, 72 k-points, bands at 3 k-points): 11 s on 16 vCPUs (AMD EPYC).", "r²SCAN+rVV10 single point with independent-particle optics (8 atoms, 72 k-points, 36-point k-mesh for the optics, 100 bands, k·p interpolation between the k-points): 1.7 min on 4 vCPUs (Intel Xeon).", "r²SCAN+rVV10 single point with independent-particle optics (8 atoms, 72 k-points, 1 k-point for the optics, 37 empty bands): 78 s on 4 vCPUs (Intel Xeon).", "Together these used 15 vCPU-minutes."]}}